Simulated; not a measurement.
{"material": "rutile TiO₂ with 1 Al for Ti and 1 Ta for Ti in 8 formula units, in the lowest arrangement found, as a (101) film clamped to the lattice of MoO₂", "wanted": "its permittivity, soft modes and gap, as a capacitor's dielectric", "series": ["rutile TiO₂ with 1 Al for Ti and 1 M for Ti in 8 formula units, in the lowest arrangement found, as a (101) film clamped to the lattice of MoO₂: M changes", "rutile TiO₂ with 1 Al for Ti in 8 formula units, made neutral, in the lowest arrangement found, as a (101) film clamped to the lattice of MoO₂: what makes it neutral changes", "rutile TiO₂ with 1 Al for Ti and 1 Ta for Ti in 8 formula units, in the lowest arrangement found, as a (hkl) film clamped to the lattice of MoO₂: the film's plane changes", "rutile TiO₂ with 1 Al for Ti and 1 Ta for Ti in 8 formula units, in the lowest arrangement found, as a (101) film clamped to the lattice of an electrode: the electrode changes"], "method": "Plane-wave PAW DFT in VASP 6.6.1 (a patched build, r10), at 0 K and without spin, in a neutral periodic cell, Ti₆AlTaO₁₆. It has a cutoff of 600 eV, mostly the GW potentials, a correction for Pulay stress, and 16 k-points, moved a quarter of a step off Γ. The learned potential PET-MAD relaxed all 4 distinct arrangements of the added and missing atoms, and the film keeps the stress-free cell's. It then searched for distortions from 33 shaken starts, and PBEsol relaxed its lowest 3 minima and went on from the lowest. As the cell repeats, its added Al and Ta atoms form endless rows of sites under 4.7 Å apart. Each functional relaxed the atoms and the lattice itself, and went on downhill wherever a vibration at Γ was unstable, alone or with a strain, whose stiffness was taken from the learned potential. So only distortions with this cell's period were tried. The film is a bulk cell with no surfaces, which can stretch and shear out of its plane. Its strain is counted from the stress-free cell's lattice in the same functional, with the shear that its dopants' order gives it, and is positive in tension. The electrode gives only its lattice, which is relaxed in that functional without spin, in a cell that lets its Mo atoms pair. The misfit is between the two crystals' lattices, each averaged to its ideal phase's symmetry. Force constants are by central differences: along all 69 directions in PBEsol, and along the soft and polar ones (11 in r²SCAN+rVV10 and 10 in the LDA) in the others, with PBEsol's between the rest. Optical permittivities and Born charges are by perturbation theory, which VASP doesn't have for meta-GGAs. So each permittivity that is labelled r²SCAN+rVV10 has that functional's structure and forces, but PBEsol's optical part and Born charges on that structure. For fields of 1 MV/cm, the atoms are relaxed at fixed strain under the field's forces on their zero-field Born charges, with the symmetry that the field leaves. Gaps are on a finer mesh through Γ. A hybrid's is for the r²SCAN+rVV10 structure, as PBEsol's gap there plus the hybrid's change from it on a coarse mesh. The dielectric-dependent hybrid is PBE0 with its share of exact exchange set to 1 over PBEsol's mean optical permittivity there.", "definitions": "Permittivities are relative and at fixed strain, for one domain with classical ions at 0 K, and have no part from moving walls, hopping defects or carriers. a, b and c are the conventional axes of the ideal rutile structure, as this cell deforms them. Where it shears them, values along a, b and c are along the three perpendicular directions that lie nearest to them. A mean is a third of the trace. A numerical range is for every force constant being 0.1 eV/Å² stiffer or softer, and a permittivity is given as over a value where a direction that carries a dipole is too flat to resolve. The permittivity between two fields is the change in electric displacement over the change in field, each applied to the relaxed cell. An axis's soft mode is the lowest transverse vibration that gives at least a tenth of the ions' permittivity along it, or else the one that gives most. Where several give about a tenth, a slight change in the forces can change which that is. Even with no strain, a film's plane can split equal vibrations, and so their share. A negative frequency is an imaginary one. A polar distortion is one that allows a polarisation which the ions on their ideal sites wouldn't, and may be only a dopant's off-centring. Shifts are from the nearest ideal sites, less the anions' mean shift. Their polarisation has no part from the electrons, and includes that of the atoms that move around a dopant or vacancy, which isn't ferroelectricity. Space groups hold within 0.012 Å, and coordinations are Hoppe's effective ones. A cell's framework is the bonds of the cations on Ti's sites, up to 1.3 times each one's mean length. The cell counts as its phase while it keeps most of the ideal framework's bonds, gains few others, and keeps roughly its shape, so it may be tilted, distorted, or rebuilt around a dopant.", "known_errors": ["Against measurements, where the first method is judged by marks that were set beforehand. In these checks alone, a cell with any polar distortion counts as having a 1/ε of 0, since none of the measured crystals is ferroelectric.", "1/ε of rutile, anatase, SnO₂ and GeO₂ at room temperature, in r²SCAN+rVV10, PBEsol and the LDA: 7 values are off by a mean 27%, 31% and 21%, or with signs −23%, −31% and −19% (mark 20%). That misses.", "1/ε of rutile, titanates and BaZrO₃ under 50 K, in r²SCAN+rVV10, PBEsol and the LDA: 6 values are off by a mean 32%, 49% and 31%, or with signs −27%, −49% and −2.7% (mark 20%). That misses.", "1/ε between undoped oxides or their axes, in r²SCAN+rVV10, PBEsol and the LDA: 20 changes are off by 23%, 24% and 26% of their mean size (mark 50%); the sign is right in 20, 20 and 20 of 20 (mark 80%). That passes. Scored again afterwards, with each polar cell's own permittivity: 20 changes are off by 24%, 26% and 26% of their mean size; the sign is right in 20, 19 and 20 of 20.", "1/ε with doping or alloying, in rutile, perovskites and MgO, where Al in rutile has only a sign, in r²SCAN+rVV10, PBEsol and the LDA: 7 changes are off by 132%, 122% and 136% of their mean size (mark 50%); the sign is right in 8, 5 and 7 of 10 (mark 80%). That misses. Scored again afterwards, with each polar cell's own permittivity: 7 changes are off by 62%, 72% and 63% of their mean size; the sign is right in 8, 6 and 7 of 10.", "Anatase's soft mode under strain, with no measurement on strained rutile, in r²SCAN+rVV10, PBEsol and the LDA: 3 changes are off by 113%, 121% and 62% of their mean size (mark 50%); the sign is right in 3, 3 and 3 of 3 (mark 100%). That misses.", "SrTiO₃'s permittivity between ±1 MV/cm at room temperature, from a fit that is probably extrapolated, and which of two directions in rutile a field lowers more, in r²SCAN+rVV10, PBEsol and the LDA: 1 value is off by 39%, 54% and 17%, or with signs 39%, 54% and 17% (mark 30%); the sign is right in 1, 1 and 1 of 1 (mark 100%). That misses.", "Undoped oxides' soft modes at room temperature, in r²SCAN+rVV10, PBEsol and the LDA: 11 values are off by a mean 17%, 27% and 15%, or with signs −14%, −27% and −9% (mark 15%). That misses.", "Lattice constants from rutile to RuO₂, IrO₂ and SnO₂, in r²SCAN+rVV10, PBEsol and the LDA: 6 changes are off by 10%, 17% and 16% of their mean size (mark 20%); the sign is right in 6, 6 and 6 of 6 (mark 100%). That passes.", "Undoped oxides' lattice constants at room temperature, in r²SCAN+rVV10, PBEsol and the LDA: 12 values are off by a mean 0.2%, 0.3% and 1.2%, or with signs −0.2%, −0.3% and −1.2% (mark 0.5%). That passes.", "Undoped oxides' optical permittivity, which for the first method is PBEsol's on its structure, in r²SCAN+rVV10, PBEsol and the LDA: 7 values are off by a mean 15%, 16% and 15%, or with signs 15%, 16% and 15% (mark 10%). That misses.", "Undoped oxides' gaps, mostly optical ones, in HSE06, the dielectric-dependent hybrid, r²SCAN+rVV10, PBEsol and the LDA: 18 values are off by a mean 8%, 6%, 29%, 42% and 40%, or with signs −2.6%, 3.0%, −29%, −42% and −40% (mark 10%); 11 changes are off by 38%, 20%, 38%, 48% and 43% of their mean size (mark 50%); the sign is right in 10, 11, 10, 9 and 10 of 11 (mark 80%). That passes.", "Undoped rutile TiO₂ is much too soft here. Its permittivity in r²SCAN+rVV10 is about 270 along a and 440 along c, against a measured 90 and 167 at room temperature, and 115 and 251 at 4 K (Samara and Peercy). So it probably turns polar too readily with strain or dopants. In PBEsol even the stress-free crystal distorts, by its vibration at (½, ½, ¼), which the real one doesn't.", "A ferroelectric cell's permittivity is that of one frozen domain. So a dopant or strain that makes it more polar can lower it here, and yet raise it at room temperature, by bringing the Curie point nearer. No such permittivity has a check against measurements.", "A finer k-mesh moved a soft mode's force constant by up to 0.1 eV/Å² in rutile, anatase and SrTiO₃, which is about 3% of a permittivity of 100, and 30% of one of 1,000. Equivalent axes can differ by as much. Four cases were repeated whole on finer meshes, which moved their gaps by under 1%.", "In the first 63 repeats in Quantum ESPRESSO, with other potentials, PBEsol's 1/ε differed by a median 3%. Soft crystals differed more: KTaO₃'s permittivity was about 330 here and 2,500 there, and BaO's 109 and 75.", "A doped cell is one arrangement, and not an average over them. So the arrangement, and the cell's shape, can decide the sign of a change, and of a trend with the share.", "The learned potential slightly favours polar forms. Of the first 135 cells that were searched again from another seed, two ended lower, by 1 and 4 meV per formula unit. "], "doubts": ["Some of these results are doubtful; see the notes after them."], "static_permittivity_normal_to_the_film": {"r²SCAN+rVV10": 123, "PBEsol": 123, "LDA": 95.9}, "static_permittivity_along_a_b_c": {"r²SCAN+rVV10": [156, 206, 95.1], "PBEsol": [132, 154, 102], "LDA": [107, 149, 102]}, "mean_static_permittivity": {"r²SCAN+rVV10": 153, "PBEsol": 130, "LDA": 119}, "principal_static_permittivities": {"r²SCAN+rVV10": [75.6, 134, 248], "PBEsol": [81.0, 125, 183], "LDA": [81.7, 107, 170]}, "optical_permittivity_along_a_b_c": {"PBEsol on the r²SCAN+rVV10 structure": [5.76, 5.97, 7.3], "PBEsol": [5.71, 5.9, 7.24], "LDA": [5.88, 6.1, 7.4]}, "normal to the film": {"static_permittivity's_numerical_range": {"r²SCAN+rVV10": [102, 196], "PBEsol": [108, 155], "LDA": [90.2, 104]}, "permittivity_between_fields_of_±1_MV_per_cm": {"r²SCAN+rVV10": 98.8, "PBEsol": 106, "LDA": 92.6}, "polarisation_gained_in_each_field_uC_per_cm2": {"r²SCAN+rVV10": [7.98, 9.33], "PBEsol": [9.37, 9.27], "LDA": [7.88, 8.34]}, "energy_stored_in_each_field_J_per_cm3": {"r²SCAN+rVV10": [3.64, 4.14], "PBEsol": [4.32, 4.34], "LDA": [3.84, 4.1]}}, "soft_mode_along_a_b_c_per_cm": {"r²SCAN+rVV10": [33, 33, 113], "PBEsol": [39, 39, 116], "LDA": [50, 50, 115]}, "its_share_of_the_ions'_permittivity": {"r²SCAN+rVV10": [0.55, 0.41, 0.12], "PBEsol": [0.51, 0.25, 0.17], "LDA": [0.29, 0.19, 0.22]}, "the_cell's_lowest_and_highest_optical_vibration_per_cm": {"PBEsol": [39, 798]}, "gap_eV": {"r²SCAN+rVV10": 2.56, "PBEsol": 2.21, "LDA": 2.12, "HSE06": 3.74, "dielectric-dependent hybrid": 3.63}, "dielectric-dependent_hybrid's_share_of_exact_exchange": 0.158, "space_group": {"r²SCAN+rVV10": "P1, whose arrangement is itself polar", "PBEsol": "P1, whose arrangement is itself polar", "LDA": "P1, whose arrangement is itself polar"}, "a_b_c_A": {"r²SCAN+rVV10": [4.624, 4.848, 2.928], "PBEsol": [4.633, 4.846, 2.921], "LDA": [4.587, 4.814, 2.9]}, "angles_deg": {"r²SCAN+rVV10": [89.9, 92.7, 90.2], "PBEsol": [89.9, 92.5, 90.2], "LDA": [89.9, 92.9, 90.3]}, "volume_per_formula_unit_A3": {"r²SCAN+rVV10": 32.78, "PBEsol": 32.76, "LDA": 31.98}, "mean_polar_shift_of_Ti_along_a_b_c_A": {"r²SCAN+rVV10": [-0.036, 0.004, -0.017], "PBEsol": [-0.044, 0.005, -0.016], "LDA": [-0.034, 0.0, -0.019]}, "polarisation_of_the_ions'_shifts_by_formal_charges_uC_per_cm2": {"r²SCAN+rVV10": 4.9, "PBEsol": 5.8, "LDA": 4.6}, "as_a_film": {"normal_along_a_b_c": [0.54, 0.0, 0.84], "electrode's_a_c_A": {"r²SCAN+rVV10": [4.848, 2.781], "PBEsol": [4.846, 2.773], "LDA": [4.814, 2.758]}, "strain_of_a_c_that_sets_the_plane_percent": {"r²SCAN+rVV10": [5.84, -5.96], "PBEsol": [5.52, -5.96], "LDA": [5.79, -5.83]}, "mean_stress_in_the_plane_GPa": {"r²SCAN+rVV10": 11.7, "PBEsol": 10.0, "LDA": 12.2}, "energy_over_the_stress-free_cell_meV_per_formula_unit": {"r²SCAN+rVV10": 110.6, "PBEsol": 88.9, "LDA": 110.3}}, "what_explains_them_in_r²SCAN+rVV10": {"by_element": {"Ti": {"mean_bond_A": 1.95, "shortest_bond_A": 1.782, "coordination": 5.3, "largest_shift_A": 0.23, "mean_PBEsol_born_charge_along_a_b_c_e": [5.08, 5.36, 6.82]}, "Al": {"mean_bond_A": 1.938, "shortest_bond_A": 1.881, "coordination": 5.7, "largest_shift_A": 0.02, "mean_PBEsol_born_charge_along_a_b_c_e": [3.42, 3.71, 4.29]}, "Ta": {"mean_bond_A": 1.985, "shortest_bond_A": 1.94, "coordination": 5.7, "largest_shift_A": 0.12, "mean_PBEsol_born_charge_along_a_b_c_e": [6.43, 6.54, 8.49]}, "O": {"largest_shift_A": 0.11, "mean_PBEsol_born_charge_along_a_b_c_e": [-2.52, -2.65, -3.35]}}, "framework's_bonds": {"ideal": 48, "lost": 0, "new": 0}, "valence_edge": {"over_the_mean_potential_at_the_oxygen_cores_eV": 122.58, "elements'_shares": {"O": 0.95}}, "conduction_edge": {"over_the_mean_potential_at_the_oxygen_cores_eV": 125.14, "elements'_shares": {"Ti": 0.87, "Ta": 0.07, "O": 0.06}}}, "changes": {"from": "rutile TiO₂ with 1 Al for Ti and 1 Ta for Ti in 8 formula units, in the lowest arrangement found, stress-free", "1000 over the mean static permittivity": {"r²SCAN+rVV10": -2.8, "PBEsol": -0.7, "LDA": -1.1, "methods_agree_on_the_sign": "yes"}, "the gap, in eV": {"r²SCAN+rVV10": 0.21, "PBEsol": 0.22, "LDA": 0.18, "HSE06": 0.18, "dielectric-dependent hybrid": 0.3, "methods_agree_on_the_sign": "yes"}}, "wholly_in_r²SCAN+rVV10": {"method": "The same structure and force constants, with r²SCAN+rVV10's own optical permittivity and Born charges, from finite fields on a k-mesh of their own. In tests in PBEsol, such meshes made the optical permittivity 2 to 3% too low.", "static_permittivity_along_a_b_c": [150, 197, 90.4], "optical_permittivity_along_a_b_c": [5.13, 5.29, 6.42]}, "r²SCAN+rVV10_structure": {"cell_A": [[4.609, 4.841, 0.137], [4.634, -4.855, 0.139], [-4.168, -0.004, -5.977]], "fractional_positions": {"Ti": "0.3968 0.8580 0.7499; 0.8537 0.3877 0.7625; 0.2307 0.2366 0.4933; 0.6345 0.1245 0.2554; 0.0338 0.0175 0.0132; 0.4614 0.4879 0.9888", "Al": "0.1279 0.6264 0.2511", "Ta": "0.7676 0.7505 0.4980", "O": "0.3647 0.1876 0.7538; 0.3789 0.5692 0.7473; 0.0543 0.7400 0.4916; 0.4382 0.7535 0.4918; 0.1346 0.3174 0.2469; 0.1218 0.9348 0.2541; 0.1939 0.5097 0.0053; 0.8818 0.0672 0.7462; 0.8691 0.6810 0.7538; 0.5601 0.2455 0.5046; 0.9404 0.2526 0.4921; 0.6162 0.4326 0.2515; 0.3064 0.9950 0.9993; 0.6880 0.0056 0.9933; 0.6270 0.8216 0.2440; 0.8182 0.4977 0.0121"}}, "notes_on_the_results": {"doubts": ["In r²SCAN+rVV10 a vibration that carries a dipole is so soft that the static permittivity normal to the film is uncertain by more than 20%.", "The dopants have one of several orientations to the film, the same at every strain. In the stress-free cell, PBEsol's permittivity is 101 normal to this plane, and 101 to 125 over the planes that are equivalent without dopants or distortions.", "In r²SCAN+rVV10 the cell is polar, so its permittivity may be a frozen ferroelectric's, and far from that at room temperature."]}, "run_times": ["a search with the learned potential PET-MAD, 3 runs (12 to 24 atoms): 35 to 149 s each on 16 vCPUs (AMD EPYC).", "PBEsol relaxation in VASP, 10 runs (12 to 24 atoms): 153 to 1,239 s each on 16 vCPUs (AMD EPYC).", "PBEsol forces on displaced atoms in VASP, 20 runs (24 atoms): 672 to 1,265 s each on 16 vCPUs (AMD EPYC, Intel Xeon).", "r²SCAN+rVV10 relaxation in VASP, 4 runs (12 to 24 atoms): 580 to 1,268 s each on 16 vCPUs (AMD EPYC, Intel Xeon).", "PBEsol permittivity and Born charges by perturbation theory in VASP, 3 runs (24 atoms): 767 to 1,084 s each on 16 vCPUs (AMD EPYC, Intel Xeon).", "r²SCAN+rVV10 forces on displaced atoms in VASP, 11 runs (24 atoms): 444 to 1,120 s each on 16 vCPUs (AMD EPYC, Intel Xeon).", "r²SCAN+rVV10 relaxation under constant forces in VASP, 4 runs (24 atoms): 1,277 to 1,773 s each on 16 vCPUs (AMD EPYC, Intel Xeon).", "r²SCAN+rVV10 levels on a fine mesh in VASP (24 atoms): 479 s on 16 vCPUs (Intel Xeon).", "PBEsol relaxation under constant forces in VASP, 2 runs (24 atoms): 483 to 559 s each on 16 vCPUs (AMD EPYC).", "PBEsol levels on a fine mesh in VASP, 3 runs (24 atoms): 244 to 347 s each on 16 vCPUs (AMD EPYC).", "LDA relaxation in VASP, 3 runs (12 to 24 atoms): 377 to 485 s each on 16 vCPUs (AMD EPYC).", "LDA forces on displaced atoms in VASP, 5 runs (24 atoms): 232 to 857 s each on 16 vCPUs (AMD EPYC, Intel Xeon).", "LDA permittivity and Born charges by perturbation theory in VASP (24 atoms): 600 s on 16 vCPUs (Intel Xeon).", "LDA relaxation under constant forces in VASP, 2 runs (24 atoms): 260 to 506 s each on 16 vCPUs (AMD EPYC, Intel Xeon).", "LDA levels on a fine mesh in VASP (24 atoms): 267 s on 16 vCPUs (AMD EPYC).", "HSE06 single point in VASP, 2 runs (24 atoms): 856 to 892 s each on 32 vCPUs (AMD EPYC).", "dielectric-dependent hybrid single point in VASP (24 atoms): 899 s on 32 vCPUs (AMD EPYC).", "r²SCAN+rVV10 permittivity and Born charges in finite fields in VASP (24 atoms): 922 s on 32 vCPUs (Intel Xeon)."]}